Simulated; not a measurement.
{"formula": "K5CuAs2", "space_group": "P6_3/mmc", "property": "lattice thermal conductivity", "of": {"temperature_K": 600}, "method": {"name": "the phonons' Boltzmann equation by relaxation times, with three-phonon and isotope scattering, and wave-like tunnelling between branches, on forces from r²SCAN+rVV10", "program": "The DFT code and phono3py 4.13, with our own scripts for the force constants", "known_error": "In our tests near 300 K, some in PBEsol, crystals that were too anharmonic for this method or had imaginary modes came out at 0.3 to 4 times the measured value."}, "notes": ["The crystal is taken as perfectly ordered, and any mixing of its elements on one kind of site, as in a solid solution, would usually lower the conductivity, and greatly if their masses differ widely.", "An element's sites are numbered in the order in which the structure lists them."], "caution": "Some of these results are doubtful; see the notes after them.", "values": {"conductivity_W_per_m_K": null}, "structure": {"cell": {"a": 5.686, "c": 18.625}, "sites": [["K", "2c", "1/3", "2/3", 0.25], ["K", "4e", 0, 0, 0.1472], ["K", "4f", "1/3", "2/3", 0.05], ["Cu", "2d", "1/3", "2/3", 0.75], ["As", "4f", "1/3", "2/3", 0.6266]], "relaxed_in": "r²SCAN+rVV10", "starting_structure": "a calculated one from the Materials Project"}, "ground_state": {"method": "r²SCAN+rVV10", "program": "dft", "energy_above_hull_meV_per_atom": 0, "magnetic_order": "none"}, "notes_on_the_results": {"notes": ["The conductivity isn't settled, since the fitted force constants give imaginary phonons, among them one of 7i cm⁻¹ at Γ, moving the atoms mostly perpendicular to c, with 51% of its kinetic energy on As and 49% on K (27% on K3 and 22% on K2), which may be the fit's error or a real instability.", "With the imaginary modes simply left out, phono3py gives 0.57 W/(m K) at 600 K, as a mean over directions, with principal values from 0.50 to 0.61. That is by relaxation times and tunnelling, and without four-phonon scattering. It may be far off, and counts as no value. In our test in DFT, five real crystals with modes of up to 110i cm⁻¹ came out at 0.3 to 1.9 times their measured conductivities.", "Its harmonic spectrum, by frozen waves, leaves it unsettled whether any mode is imaginary. The lowest came out at 7i cm⁻¹ at Γ.", "The remaining notes are on the crystal's structure and ground state.", "At its size, the gap in r²SCAN+rVV10 is typically 20 to 40% too narrow, by our tests, and can be under half the real one."]}, "run_times": {"this_property": ["Drawing of randomly displaced supercells: 2 s on 4 vCPUs (AMD EPYC).", "r²SCAN+rVV10 single point, 58 runs: from 11 s (64 atoms, 3 k-points) to 60 s (80 atoms, 8 k-points) on 16 vCPUs (AMD EPYC), summing to 24 min.", "r²SCAN DFPT permittivity and Born charges with their ground state (16 atoms, 98 k-points, further k-points of its own for the field's response): 96 s on 16 vCPUs (AMD EPYC).", "phono3py, harmonic phonons, after a fit of force constants to given forces (16 atoms, 507 q-points): 25 s on 16 vCPUs (AMD EPYC).", "phono3py, phonon Boltzmann transport by relaxation times with three-phonon scattering, after a fit of force constants to given forces (16 atoms, 507 q-points): 87 s on 16 vCPUs (AMD EPYC).", "Together these used 7.3 vCPU-hours."]}}